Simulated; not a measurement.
{"formula": "Gd2(CN2)NBr", "space_group": "Cmmm", "property": "band gap and magnetic moments under pressure", "method": {"name": "r²SCAN, from cells of slightly less and more volume with the shape and atoms relaxed, at 0 K", "program": "dft", "known_error": "In our tests of r²SCAN on nine mostly stiff crystals without moments, the gap's dE/d ln V was on average 1.0 eV from the measured one and its dE/dP 7 meV per GPa, though a soft crystal's error per GPa can be many times that, and those tests say nothing of a magnet's slopes."}, "notes": ["The remaining notes are on the crystal's structure and ground state.", "The gap in r²SCAN is typically 20 to 30% too narrow, by our tests.", "r²SCAN can choose the wrong magnetic order, or give one to a crystal that really has none."], "caution": "Some of these results are doubtful; see the notes after them.", "structure": {"cell": {"a": 9.314, "b": 13.211, "c": 3.777}, "sites": [["Gd", "4g", 0.2187, 0, 0], ["Gd", "4j", 0, 0.3668, 0.5], ["C", "4e", 0.25, 0.25, 0], ["N", "4h", 0.3463, 0, 0.5], ["N", "8p", 0.1705, 0.324, 0], ["Br", "4j", 0, 0.1267, 0.5]], "relaxed_in": "r²SCAN", "starting_structure": "a calculated one, made by putting other elements into a structure from the Materials Project or the Crystallography Open Database and relaxing it with the learned potential PET-OMat"}, "values": {"gap_slope_with_pressure_meV_per_GPa": 2.3, "gap_slope_with_log_volume_eV": -0.2, "least_direct_gap_slope_with_log_volume_eV": -0.2, "log_moment_slope_with_log_volume": 0.02, "hydrostatic_bulk_modulus_GPa": 87.8}, "ground_state": {"method": "r²SCAN", "program": "dft", "energy_above_hull_meV_per_atom": 0, "band_gap_eV": 2.08, "magnetic_order": "antiferromagnetic", "kind_of_order_is_decided_in_this_method": false}, "notes_on_the_results": {"notes": ["With 2% less and more volume (steps of 0.02 in ln V), and the shape and atoms relaxed, in the same magnetic order, the pressure changes by +1.83 and −1.68 GPa, which is a bulk modulus of 87.8 GPa. Each 1% of volume changes a by 0.42%, b by 0.23% and c by 0.36%.", "The r²SCAN gap changes by +1 meV when squeezed and by −7 meV when stretched, so dE/d ln V is −0.20 eV and dE/dP is 2.3 meV per GPa. The two sides differ, so that slope is rough.", "The gap stays direct, so the least direct gap has nearly the same slope.", "The integral of the spin density's size, which is 2.03 μB per atom, changes by −0.03% when squeezed and by +0.03% when stretched, so d ln m/d ln V is 0.02.", "A slope of under 1 eV in the volume is within the method's error, so even its sign is unsure.", "The remaining notes are on the crystal's structure and ground state.", "The magnetic order is undecided, since the lowest states are too close to rank with confidence."]}, "run_times": {"this_property": ["r²SCAN relaxation in a fixed cell, 6 runs (28 atoms, 96 k-points, spin-polarised): from 78 s (3 steps) to 2.2 min (5 steps) on 16 vCPUs (Intel Xeon), summing to 10 min.", "r²SCAN single point with band energies, 3 runs (28 atoms, 96 k-points, spin-polarised): from 44 s (bands at 40 k-points) to 62 s (bands at 24 k-points) on 16 vCPUs (Intel Xeon), summing to 2.5 min.", "Together these used 3.4 vCPU-hours."]}}